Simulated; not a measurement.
{"formula": "Zn2InGaO5", "space_group": "P6_3/mmc", "property": "Seebeck coefficient against doping and temperature", "of": {"carriers": "electrons"}, "method": {"name": "Boltzmann equation at a constant relaxation time, on HSE06's bands with spin–orbit coupling, as our own script fitted them to its levels and r²SCAN's", "program": "The DFT code and BoltzTraP2 26.3.1", "known_error": "In our only tests with gaps over 1 eV in r²SCAN, on three oxides and TiCoSb, whose gaps reach 2.2 eV, it fell short of all 14 measured coefficients, typically by a third. Our checks add no k-points between the lines that a note describes, so a value can occasionally be off by several times what they show, above all where many bands cross near an edge, as in a supercell."}, "notes": ["Each mass is that of one parabolic band with as many electrons and the same conductivity or Seebeck coefficient.", "The values without an axis are for grains of all orientations side by side.", "While one sign of carrier conducts, the coefficient depends on how the relaxation time changes with energy, and not on its length. The second set of values has scattering in proportion to the density of states, which in doped crystals missed measurements by more, nearly always falling short, and sometimes had the wrong sign.", "The highest power factor is sought among the dopings of 10¹⁷ to 10²¹ per cm³ that give the coefficient the carriers' own sign, and leave the Fermi level within 0.5 eV of the gap.", "Doping only moves the Fermi level in the static crystal's bands, which is crude at 10²¹ per cm³. Phonon drag and polarons are left out, and whether the crystal can be so doped or so heated isn't calculated.", "The remaining notes are on the crystal's structure and ground state.", "The gap of an oxide of Zn, Cd, In or tetravalent Sn in r²SCAN is often half the real one."], "values": {"net_doping_per_cm3": [1e+18, 1e+19, 1e+20, 1e+21], "seebeck_coefficient_microvolt_per_K": {"300 K": [-318, -140, -36, null], "600 K": [-408, -217, -72, null], "900 K": [-462, -268, -103, null]}, "seebeck_coefficient_with_scattering_by_density_of_states_microvolt_per_K": {"300 K": [-274, -103, -18, null], "600 K": [-360, -173, -42, null], "900 K": [-411, -219, -65, null]}, "seebeck_coefficient_by_axis_microvolt_per_K": {"a": {"300 K": [-318, -140, -37, null], "600 K": [-408, -217, -73, null], "900 K": [-462, -268, -104, null]}, "c": {"300 K": [-318, -139, null, null], "600 K": [-408, -217, null, null], "900 K": [null, null, null, null]}}, "conductivity_over_relaxation_time_1e18_per_ohm_m_s": {"300 K": [0.11, 1.1, 9.6, null], "600 K": [0.1, 1.0, 9.5, null], "900 K": [0.1, 1.0, 9.4, null]}, "conductivity_over_relaxation_time_by_axis_1e18_per_ohm_m_s": {"a": {"300 K": [0.11, 1.1, 9.6, null], "600 K": [0.1, 1.0, 9.5, null], "900 K": [0.1, 1.0, 9.4, null]}, "c": {"300 K": [0.11, 1.1, null, null], "600 K": [0.11, 1.1, null, null], "900 K": [null, null, null, null]}}, "fermi_level_above_the_conduction_band_bottom_eV": {"300 K": [-0.03, 0.06, 0.29, null], "600 K": [-0.11, 0.02, 0.28, null], "900 K": [-0.22, -0.03, 0.27, null]}, "conductivity_mass_in_electron_masses": {"300 K": [0.26, 0.26, 0.29, null], "600 K": [0.27, 0.27, 0.3, null], "900 K": [0.28, 0.28, 0.3, null]}, "seebeck_mass_in_electron_masses": {"300 K": [0.25, 0.26, 0.26, null], "600 K": [0.26, 0.26, 0.27, null], "900 K": [0.26, 0.26, 0.27, null]}, "highest_power_factor_over_relaxation_time_1e10_W_per_m_K2_s": {"300 K": null, "600 K": 5.8, "900 K": 10}, "doping_at_that_power_factor_per_cm3": {"300 K": null, "600 K": 3e+19, "900 K": 6e+19}, "seebeck_coefficient_at_that_power_factor_microvolt_per_K": {"300 K": null, "600 K": -134, "900 K": -135}, "gap_of_these_bands_eV": 3.05}, "structure": {"cell": {"a": 3.3, "c": 22.372}, "sites": [["Zn", "4f", "1/3", "2/3", 0.1357], ["In", "2a", 0, 0, 0], ["Ga", "2b", 0, 0, 0.25], ["O", "2c", "1/3", "2/3", 0.25], ["O", "4e", 0, 0, 0.1623], ["O", "4f", "1/3", "2/3", 0.0482]], "relaxed_in": "r²SCAN", "starting_structure": "a calculated one from the Materials Project"}, "ground_state": {"method": "r²SCAN", "program": "dft", "energy_above_hull_meV_per_atom": 16, "magnetic_order": "none"}, "notes_on_the_results": {"notes": ["The bands are r²SCAN's, corrected by a fit to HSE06's own levels at 47 k-points. Near the edges the fit misses a point that is left out of it by about 10 meV, on average.", "The bands have a gap of 3.05 eV, against a gap of 1.80 eV in r²SCAN with spin–orbit coupling.", "The sums count the calculated bands' states within 1.2 eV of the band edges, with BoltzTraP2's limit on the Fermi function's argument (fd._FD_XMAX) set to 60. For the second set, our script finds the mean squared velocity at each energy in bins of 0.005 meV, on up to eight randomly shifted k-meshes.", "BoltzTraP2 interpolated the bands from 216 k-points that symmetry leaves distinct, and misses further points near the edges by about 1 meV. The crystal's lattice planes lie up to 22.4 Å apart, so each k-point near a band edge was put on a line of 16 across the zone, at right angles to those planes. As a check, the sums were repeated with lines of half as many, and with a Fourier series that is smoother from one line to the next, each time with other random shifts. That changes the given tables of Seebeck coefficients and conductivities by 5% or less, with a coefficient's size taken as at least 86 μV/K and at most 500. Any that it changes by over 5%, or doesn't give, is null, as is an axis's coefficient wherever its conductivity is. So is any mass or power factor that rests on one, or itself changes by over 10%, or whose best doping isn't settled.", "A Seebeck coefficient is also null where the Fermi level would lie over 0.5 eV beyond the gap, which wasn't calculated."]}, "run_times": {"this_property": ["r²SCAN+SOC single point with band energies, 7 runs (18 atoms, 49 k-points): from 10 s (bands at 7 k-points) to 60 s (bands at 82 k-points) on 16 vCPUs, summing to 3.5 min.", "Gaussian-process model of a hybrid's correction to the bands, 4 runs: 1 to 2 s each on 4 vCPUs (Intel Xeon), summing to 6 s.", "HSE06+SOC single point with band energies, 4 runs (18 atoms, 25 k-points, light settings): from 2.0 min (bands at 9 k-points) to 2.4 min (bands at 12 k-points) on 16 vCPUs, summing to 8.7 min.", "BoltzTraP2, band interpolation and Boltzmann transport, 3 runs (18 atoms, 20 bands): from 55 s (120 irreducible k-points) to 2.0 min (216 irreducible k-points) on 4 vCPUs (Intel Xeon), summing to 4.6 min.", "Together these used 3.6 vCPU-hours."]}}